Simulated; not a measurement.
{"formula": "La2PtAl", "space_group": "Amm2", "property": "optical response and colour of a metal", "method": {"name": "r²SCAN", "program": "dft", "known_error": "In our tests on 21 metals, its reflectance near 633 nm missed the measured one by 4 percentage points in the median, but by 19 to 28 in copper, TiN and AuAl₂, and in an earlier test by 38 in VN."}, "notes": ["The spectrum is that of independent particles, without local fields or spin–orbit coupling. The free electrons' damping isn't calculated, but taken as 0.1 eV. The transitions between bands are smeared by 0.1 eV, and their lifetimes, which would smooth peaks and dips, are left out.", "A reflectance is a flat surface's at normal incidence, and the colour is that of its mirror reflection in daylight. They and ε are means over polarisations. The film is free-standing and has that mean ε, and the sunlight is AM1.5G. The sphere is far smaller than the wavelength, and a value for a range is a mean over photon energy.", "These are the figures of the magnetic order that is given, and can change much with that order. The plasma energy and colour can be far off if the moments are false. r²SCAN misplaces the f levels of La, so the transitions from or to them are unreliable.", "The lowest plasmon is taken as the first energy at which ε₁ rises through zero with an ε₂ under 2, or under 5 if that zero is sharp. The strongest peak of energy loss can lie far higher. Over 8 eV ε₁ often grazes zero, so the plasmon can be many eV wide, and another zero could have counted. Its energy hasn't been tested against measurement."], "caution": "The crystal's structure or ground state is in some doubt; see the notes after the results.", "values": {"unscreened_plasma_energy_of_free_electrons_eV": 3.02, "least_unscreened_plasma_energy_over_polarisations_eV": 2.62, "polarisation_of_plasmon_and_onset": "along a", "lowest_plasmon_eV": 11.24, "interband_onset_eV": null, "reflectance_percent": {"450 nm": 51, "550 nm": 57, "633 nm": 59, "650 nm": 59}, "permittivity_at_633_nm": {"ε1": -6.1, "ε2": 19}, "interband_ε2": {"0.5 eV": 71, "0.75 eV": 49, "1 eV": 36, "1.25 eV": 29, "1.5 eV": 25, "2 eV": 18, "3 eV": 8.0, "5 eV": 6.6}, "plasmonic_quality_−ε1/ε2_at_633_nm": 0.33, "colour_CIELAB": {"L*": 80, "a*": 0, "b*": 6, "C*": 6}, "sunlight_absorbed_by_an_opaque_piece_percent": 41, "daylight_through_a_10_nm_film_percent": 28, "width_of_hyperbolic_range_eV": 0.0, "absorption_of_a_small_sphere_in_water_um2_per_um3": {"400 to 700 nm": 23, "700 to 1350 nm": 5.5}, "mean_interband_ε2_from_800_to_2500_nm": 39}, "structure": {"cell": {"a": 4.398, "b": 4.704, "c": 10.51}, "sites": [["La", "2a", 0, 0, 0], ["La", "2b", 0.5, 0, 0.2966], ["Pt", "2a", 0, 0, 0.7188], ["Al", "2b", 0.5, 0, 0.5975]], "relaxed_in": "r²SCAN", "starting_structure": "a calculated one from the Alexandria database"}, "ground_state": {"method": "r²SCAN", "program": "dft", "energy_above_hull_meV_per_atom": 73, "magnetic_order": "ferromagnetic", "kind_of_order_is_decided_in_this_method": false}, "notes_on_the_results": {"notes": ["The free electrons' plasma energy is 3.02 eV (3.4 along a, 3.0 along b and 2.6 along c). The plasmon is given for light polarised along a, where the crystal conducts best. That polarisation's ε₁ first rises through zero at 3.18 eV, but with an ε₂ of 6.5 that is too damped to count as a plasmon. The lowest zero that is sharp, or has little loss, is the plasmon at 11.24 eV.", "Up to 8 eV, the mean ε₂ of the transitions between bands has a local peak of 10 at 4.5 eV. For light polarised along a, the ε₂ of the transitions between bands is already over 1 at 0.3 eV, the lowest energy that is looked at, so no onset is given. A clear window, in which it stays under 1 just above the plasmon, is looked for only where the plasmon lies under 5 eV.", "At 633 nm, by axis, ε is −3.6 + 15i along a, −5.1 + 16i along b and −9.6 + 25i along c. Depending on the polarisation, it reflects 54% along a, 57% along b and 65% along c, a contrast of 11 points.", "The absorption of a small sphere of it in water has no strong, clear peak between 0.5 and 5 eV, but rises to 81 μm² per μm³ by 5 eV. The sphere's plasmon needs ε₁ near −3.5 and a small ε₂.", "From 2.99 eV to 4.52 eV, ε₁ is negative for one polarisation and positive for another, and that is the widest of several such stretches. But to count as hyperbolic it has to be larger in size than ε₂ in both, and no such range is 0.05 eV wide. Within that stretch it comes nearest at 3.72 eV, where ε is 0.84 + 8.7i along a, 3.4 + 7.7i along b and −4.4 + 10i along c.", "The remaining notes are on the crystal's structure and ground state.", "The magnetic order is undecided, since the lowest states are too close to rank with confidence. DFT often gives a metal weak moments that the real one lacks, so this one's may not be real."]}, "run_times": {"this_property": ["r²SCAN single point with independent-particle optics (4 atoms, 2,048 k-points, 83 bands, k·p interpolation between the k-points, spin-polarised): 1.8 min on 16 vCPUs (AMD EPYC)."]}}